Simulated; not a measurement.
{"formula": "C14H26Mo2N3NaO17", "space_group": "P1", "property": "effective masses", "method": {"name": "r²SCAN+U+rVV10 without spin–orbit coupling or phonons, as the bare bands' conductivity masses, averaged over each edge's carriers at 300 K", "program": "The DFT code and BoltzTraP2 26.3.1"}, "notes": ["A carrier's mass is the harmonic mean over directions.", "The distance to the next band is the least at one k-point, among the states within 0.1 eV of the edge.", "A density-of-states mass is that of one band with both spins which would hold as many carriers.", "The moments are held in their order, which a real crystal may have lost at 300 K. Another order, even of nearly the same energy, can halve or double a heavy mass.", "Values are capped at 50 mₑ. A heavier mass is only rough, and the interpolation's noise can make it far too light.", "These masses can depend strongly on the U, and with the same U two codes differed by a quarter in one of our tests. Real carriers in such a crystal may hop as small polarons, which are left out.", "Coordinates of k are in the reciprocal axes of the conventional cell.", "The remaining notes are on the crystal's structure and ground state.", "A U works against bonds between atoms of Mo or W, and favours moments in their place. There are such bonds in this crystal, whose energy above the hull may therefore be much too high, unless the competing phases have them too.", "r²SCAN+U+rVV10 can choose the wrong magnetic order, or give one to a crystal that really has none."], "caution": "Some of these results are doubtful; see the notes after them.", "values": {"electron_mass_mₑ": "over 50", "electron_masses_by_direction_mₑ": {"at 2° from c": "over 50", "at 17° from the normal to the ac plane": "over 50", "at 19° from the normal to the bc plane": "over 50"}, "electron_density_of_states_mass_mₑ": 20, "effective_density_of_conduction_states_at_300_K_per_cm3": 2.2e+21, "conduction_bottom_at": "zone-boundary point k = (0, 0.5, 0)", "distance_to_the_next_conduction_band_of_its_spin_eV": 0.07, "distance_to_the_conduction_bottom_of_the_other_spin_eV": 0.01, "hole_mass_mₑ": "over 50", "hole_masses_by_direction_mₑ": {"at 9° from b": "over 50", "at 15° from [01−1]": "over 50", "at 7° from the normal to the bc plane": "over 50"}, "hole_density_of_states_mass_mₑ": 13, "effective_density_of_valence_states_at_300_K_per_cm3": 1.1e+21, "valence_top_at": "zone-boundary point k = (0, 0.5, 0.5)", "distance_to_the_next_valence_band_of_its_spin_eV": 0.61, "distance_to_the_valence_top_of_the_other_spin_eV": 0.05}, "structure": {"cell": {"a": 7.416, "b": 7.636, "c": 10.782, "alpha": 71.83, "beta": 75.94, "gamma": 83.44}, "sites": [["Na", "1a", -0.0007, -0.0076, -0.0061], ["Mo", "1a", 0.7781, 0.5606, 0.2988], ["Mo", "1a", 0.8659, 0.6212, 0.4974], ["C", "1a", 0.3604, 0.5538, 0.2917], ["C", "1a", 0.3701, 0.9873, 0.1167], ["C", "1a", 0.4186, 0.3523, 0.3298], ["C", "1a", 0.4736, 0.283, 0.5516], ["C", "1a", 0.4871, 0.8615, 0.2073], ["C", "1a", 0.4959, 0.5402, 0.715], ["C", "1a", 0.5552, 0.6432, 0.0681], ["C", "1a", 0.5665, 0.7237, 0.7057], ["C", "1a", 0.5909, 0.2527, 0.6544], ["C", "1a", 0.6733, 0.1456, 0.3872], ["C", "1a", 0.713, 0.7557, 0.9712], ["C", "1a", 0.7517, 0.3472, 0.789], ["C", "1a", 0.7969, 0.1899, 0.2476], ["C", "1a", 0.9602, 0.3618, 0.7468], ["O", "1a", 0.021, 0.7917, 0.423], ["O", "1a", 0.0271, 0.4707, 0.6311], ["O", "1a", 0.0573, 0.2754, 0.8266], ["O", "1a", 0.0783, 0.0647, 0.5397], ["O", "1a", 0.1014, 0.8749, 0.7959], ["O", "1a", 0.1678, 0.4037, 0.0008], ["O", "1a", 0.2692, 0.9383, 0.0612], ["O", "1a", 0.3886, 0.16, 0.1095], ["O", "1a", 0.4683, 0.8281, 0.7641], ["O", "1a", 0.6423, 0.68, 0.4285], ["O", "1a", 0.7203, 0.9208, 0.9542], ["O", "1a", 0.7314, 0.7614, 0.6345], ["O", "1a", 0.8378, 0.6588, 0.9083], ["O", "1a", 0.8459, 0.0746, 0.1877], ["O", "1a", 0.846, 0.3601, 0.1977], ["O", "1a", 0.9113, 0.7071, 0.1647], ["O", "1a", 0.927, 0.4143, 0.4236], ["N", "1a", 0.5208, 0.6666, 0.2048], ["N", "1a", 0.5677, 0.3142, 0.4075], ["N", "1a", 0.6538, 0.4174, 0.6771], ["H", "1a", 0.0228, 0.1843, 0.4978], ["H", "1a", 0.0506, 0.404, 0.0667], ["H", "1a", 0.0554, 0.9781, 0.4959], ["H", "1a", 0.0898, 0.9534, 0.7064], ["H", "1a", 0.1311, 0.3713, 0.9296], ["H", "1a", 0.2348, 0.8397, 0.7901], ["H", "1a", 0.2453, 0.5796, 0.2402], ["H", "1a", 0.2945, 0.2496, 0.0619], ["H", "1a", 0.2993, 0.269, 0.3889], ["H", "1a", 0.3135, 0.6008, 0.3803], ["H", "1a", 0.3698, 0.3949, 0.5572], ["H", "1a", 0.3949, 0.1577, 0.5817], ["H", "1a", 0.4027, 0.5691, 0.6461], ["H", "1a", 0.4148, 0.4794, 0.816], ["H", "1a", 0.4166, 0.8579, 0.3095], ["H", "1a", 0.4298, 0.6867, 0.0282], ["H", "1a", 0.4708, 0.3058, 0.2414], ["H", "1a", 0.5045, 0.1744, 0.7494], ["H", "1a", 0.5806, 0.0353, 0.4025], ["H", "1a", 0.5885, 0.4982, 0.0769], ["H", "1a", 0.6188, 0.9257, 0.1867], ["H", "1a", 0.7142, 0.1638, 0.6354], ["H", "1a", 0.7086, 0.4301, 0.8583], ["H", "1a", 0.7172, 0.2053, 0.8457], ["H", "1a", 0.7617, 0.0935, 0.4594], ["H", "1a", 0.9484, 0.7407, 0.8531]], "relaxed_in": "r²SCAN+U+rVV10 (U = 2.7 eV on Mo)", "starting_structure": "a measured one from the Crystallography Open Database"}, "ground_state": {"method": "r²SCAN+U+rVV10", "program": "dft", "energy_above_hull_meV_per_atom": 161, "magnetic_order": "ferrimagnetic"}, "notes_on_the_results": {"notes": ["The conduction band comes within 0.02 eV of its bottom at the zone-boundary point k = (0, 0.5, 0.5) too.", "Electrons, whose edge lies at the zone-boundary point k = (0, 0.5, 0): 130 mₑ at 2° from c, 440 at 17° from the normal to the ac plane and 560 at 19° from the normal to the bc plane, with a harmonic mean of 260. Their band comes within 0.02 eV of that edge at the zone-boundary point k = (0, 0.5, 0.5), where the gap counts as direct. Their density-of-states mass, that of one band with both spins which would hold as many carriers as all their valleys do, is 19.9 mₑ. At the edge's own wavevector, the next band of its spin lies 0.14 eV higher. Among the states within 0.1 eV of the edge, that vertical distance falls to about 0.07 eV. The other spin's edge lies about 0.01 eV higher.", "Holes, whose edge lies at the zone-boundary point k = (0, 0.5, 0.5): 60 mₑ at 9° from b, 210 at 15° from [01−1] and 660 at 7° from the normal to the bc plane, with a harmonic mean of 130. Their density-of-states mass, that of one band with both spins which would hold as many carriers as all their valleys do, is 12.6 mₑ. At the edge's own wavevector, the next band of its spin lies 0.67 eV lower. Among the states within 0.1 eV of the edge, that vertical distance falls to about 0.61 eV. The other spin's edge lies about 0.05 eV lower.", "HSE06 puts the conduction bottom at Γ, so the electrons' masses may differ from these.", "The remaining notes are on the crystal's structure and ground state.", "Where a spin is spread over several atoms, as here, the gap in r²SCAN+U+rVV10 was mostly from a tenth to nearly all of HSE06's in our tests."], "on_the_method": {"known_error": "We have no test on magnets or on bands as narrow as its electrons' and holes', whose masses depend strongly on the functional and the U, and whose real carriers often hop as small polarons."}}, "run_times": {"this_property": ["r²SCAN+U+rVV10 single point with band energies, 5 runs (63 atoms, 75 k-points, spin-polarised): from 1.7 min (bands at 61 k-points) to 4.3 min (bands at 320 k-points) on 16 vCPUs, summing to 15 min.", "BoltzTraP2, band interpolation and Boltzmann transport (63 atoms, 8 bands, 61 irreducible k-points): 3 s on 4 vCPUs (Intel Xeon).", "Together these used 3.9 vCPU-hours."]}}